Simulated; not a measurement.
{"formula": "RbBSe3", "space_group": "P2_1/c", "property": "point defect", "of": {"defect": "interstitial H"}, "method": {"name": "HSE06 supercell at one k-point, with the atoms held where r²SCAN+rVV10 left them after a search in PBEsol, and corrected for its size", "program": "VASP 6.6.1, with our DFT code for the band gap and the permittivities, and pydefect 0.10.1 for the correction", "known_error": "This sort of defect wasn't checked systematically, but donors' levels deeper than 0.1 eV were 0.3 eV from measured ones on average, and anion vacancies' 0.5 eV; it binds localised holes less deeply than our study in r²SCAN, by up to 2 eV in the widest gaps."}, "notes": ["Charges from +1 to −1 were calculated, in a supercell of 60 atoms whose images lie 10.6 Å apart. There, at one mean-value k-point, away from Γ, VASP relaxed eleven defect structures with PBEsol, and then, with r²SCAN+rVV10, the best at each charge that the defect held. A relaxation stops, often at its first step in the second functional, once it is predicted to gain under 4 meV more in the first or 8 meV in the second, and that gain is counted. One that runs out of steps may have up to 50 meV left. The size correction (after Kumagai and Oba) uses a static permittivity of 6.1 to 9.7 by axis.", "Only its likeliest places were calculated, so a lower one may have been missed. Only the nearest neighbours are listed, so longer bonds may be left out.", "The remaining notes are on the crystal's structure and ground state.", "The gap in r²SCAN+rVV10 is typically 20 to 30% too narrow, by our tests."], "caution": "Some of these results are doubtful; see the notes after them.", "values": {"host_band_gap_eV": 2.5, "stable_charges": [1, 0, -1], "transition_levels": [{"charges": "+1/0", "above_valence_band_eV": 0.81, "below_conduction_band_eV": 1.69}, {"charges": "0/-1", "above_valence_band_eV": 0.85, "below_conduction_band_eV": 1.65}]}, "structure": {"cell": {"a": 7.211, "b": 12.312, "c": 6.169, "beta": 105.11}, "sites": [["Rb", "4e", 0.2437, 0.0764, 0.2948], ["B", "4e", 0.1982, 0.7294, 0.1789], ["Se", "4e", 0.0353, 0.6921, 0.8633], ["Se", "4e", 0.2969, 0.5872, 0.3384], ["Se", "4e", 0.4427, 0.6805, 0.6767]], "relaxed_in": "r²SCAN+rVV10", "starting_structure": "a measured one from the Crystallography Open Database"}, "ground_state": {"method": "r²SCAN+rVV10", "program": "our DFT code", "energy_above_hull_meV_per_atom": 0, "magnetic_order": "none"}, "notes_on_the_results": {"notes": ["VASP then ran HSE06 on four of the defect's structures and on the perfect cell, with the atoms held. Those are the states that were stable in r²SCAN or might become so, and the hybrid hasn't tested any other charge. The valence-band top is the perfect cell's highest level, moved by r²SCAN's step from its k-point to the true top, and the gap of 2.5 eV is HSE06's by our DFT code.", "As the Fermi level rises through the gap, the defect's charge goes from +1 to 0, then −1. (+1/0) lies 0.81 eV above the valence-band top and 1.69 eV below the conduction-band bottom. (0/−1) lies 0.85 eV above the valence-band top and 1.65 eV below the conduction-band bottom.", "Counting from the valence-band top, the study from r²SCAN+rVV10's energies, in the same gap, has (+1/0) at 0.65 eV; (0/−1) at 0.75 eV. That study's energy at a charge of 0 isn't plain r²SCAN's, whose self-interaction tends to spread a carrier. The trapped hole's energy is taken from its orbital, as calculated in the same structure without that carrier.", "At a charge of +1, it has 1 Se at 1.47 Å. At a charge of 0, with one unpaired electron and 82% of the atoms' spin on two Se, it has 1 Se at 1.49 Å. At a charge of −1, it has 1 Se at 1.51 Å, and one Se atom has moved 0.7 Å towards it.", "With self-interaction taken out, the study in r²SCAN traps a hole 0.75 eV from the valence-band top, at a charge of 0. Methods can differ by half an eV or more on such a carrier, even on one structure.", "The charge 0 is stable by only 0.02 eV, which is within this method's error, so it may not be stable at all. HSE06 often makes so wide a gap too narrow, by a few tenths of an eV or, in the widest, by over 2 eV, so levels may lie further from one edge or both than is given, and one just inside the true gap may be missed."]}, "run_times": {"this_property": ["Our DFT code, r²SCAN single point (20 atoms, 18 k-points): 28 s on 4 vCPUs (AMD EPYC).", "Our DFT code, r²SCAN single point (20 atoms, 90 k-points): 13 s on 16 vCPUs (AMD EPYC).", "Our DFT code, r²SCAN single point with band energies, 3 runs (20 atoms, 18 k-points): from 12 s (bands at 24 k-points) to 17 s (bands at 60 k-points) on 16 vCPUs (AMD EPYC), summing to 42 s.", "Our DFT code, r²SCAN single point with band energies (20 atoms, 18 k-points, bands at 12 k-points): 42 s on 4 vCPUs (AMD EPYC).", "Our DFT code, HSE06 single point with band energies (20 atoms, 18 k-points, bands at 4 k-points): 1.8 min on 32 vCPUs (AMD EPYC).", "Our DFT code, r²SCAN single point with band energies (20 atoms, 40 k-points, bands at 4 k-points): 18 s on 4 vCPUs (AMD EPYC).", "Our DFT code, r²SCAN DFPT Γ-point phonons, permittivity and Born charges with their ground state (20 atoms, 40 k-points, further k-points of its own for the field's response): 3.2 min on 16 vCPUs (Intel Xeon).", "pydefect, finite-size charge corrections, 30 runs: 2 to 4 s each on 4 vCPUs (AMD EPYC), summing to 74 s.", "Its runs, timed or not, include those on the perfect crystal, and the semilocal search for the defect's structures."]}}